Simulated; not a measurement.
{"formula": "Y4Cu7O16", "space_group": "P-1", "property": "refractive index and optical absorption", "method": {"name": "r²SCAN by independent particles, moved to HSE06's gap, without excitons, local fields, phonons or spin–orbit coupling", "program": "dft"}, "notes": ["HSE06 can hold up moments and open a false gap in a compound of more than divalent copper that is really a metal.", "Coordinates of k are in the reciprocal axes of the conventional cell.", "The remaining notes are on the crystal's structure and ground state.", "r²SCAN can choose the wrong magnetic order, or give one to a crystal that really has none."], "caution": "Some of these results are doubtful; see the notes after them.", "structure": {"cell": {"a": 6.132, "b": 10.005, "c": 10.171, "alpha": 101.65, "beta": 97.11, "gamma": 97.13}, "sites": [["Y", "2i", 0.1052, 0.686, 0.5345], ["Y", "2i", 0.1545, 0.8188, 0.2149], ["Y", "2i", 0.3468, 0.1933, 0.2807], ["Y", "2i", 0.4117, 0.3053, 0.973], ["Cu", "1a", 0, 0, 0], ["Cu", "1b", 0, 0, 0.5], ["Cu", "1c", 0, 0.5, 0], ["Cu", "1f", 0.5, 0, 0.5], ["Cu", "2i", 0.136, 0.7468, 0.8739], ["Cu", "2i", 0.2476, 0.4994, 0.7495], ["Cu", "2i", 0.2603, 0.5021, 0.2571], ["Cu", "2i", 0.266, 0.9972, 0.7623], ["Cu", "2i", 0.3631, 0.2453, 0.6217], ["O", "2i", 0.0196, 0.4893, 0.3513], ["O", "2i", 0.0605, 0.8378, 0.7411], ["O", "2i", 0.0691, 0.1742, 0.6091], ["O", "2i", 0.1129, 0.3897, 0.8545], ["O", "2i", 0.1531, 0.105, 0.9006], ["O", "2i", 0.1711, 0.3266, 0.1466], ["O", "2i", 0.2073, 0.6645, 0.0149], ["O", "2i", 0.2333, 0.0141, 0.4027], ["O", "2i", 0.2397, 0.9961, 0.1212], ["O", "2i", 0.2722, 0.3175, 0.481], ["O", "2i", 0.3339, 0.6822, 0.3573], ["O", "2i", 0.3621, 0.8983, 0.6121], ["O", "2i", 0.3807, 0.6102, 0.6534], ["O", "2i", 0.4253, 0.8152, 0.8903], ["O", "2i", 0.4526, 0.1613, 0.7639], ["O", "2i", 0.4877, 0.5161, 0.1526]], "relaxed_in": "r²SCAN", "starting_structure": "a calculated one from the Materials Project"}, "values": {"refractive_index_at_589_nm": null, "onset_of_direct_absorption_at_1_per_μm_eV": null}, "ground_state": {"method": "r²SCAN", "program": "dft", "energy_above_hull_meV_per_atom": 57, "magnetic_order": "ferrimagnetic"}, "notes_on_the_results": {"notes": ["The unshifted direct gap is under 0.15 eV. The dipoles grow as one over that gap, and a shift doesn't shrink them, so the absorption near the edge can be far too high. So none of the figures in these notes is given as a value.", "Optical spectrum by independent particles, in the DFT code with r²SCAN, without excitons, local fields, phonons or spin–orbit coupling. Every transition is moved up by 0.99 eV, which makes the least direct gap 1.13 eV, as in HSE06. The band gap in HSE06 is 1.08 eV, and without phonons nothing is absorbed between the two.", "The transition across r²SCAN's least direct gap, at the zone-boundary point k = (−0.5, 0.5, 0.5), is weak: its Kane energy 2|p|²/m is 0.05 eV, as a mean over polarisations. The first one at that point whose mean Kane energy is 1 eV or more lies 2.32 eV higher. But absorption is strong just above that gap, from transitions at other k-points, so this one doesn't describe the edge, which is given no Kane energy.", "Averaged over polarisations, absorption reaches 1 per μm (10⁴ cm⁻¹) at 1.13 eV, which is 0.05 eV above the band gap of 1.08 eV, and 10 per μm at 1.18 eV. At 589 nm (2.10 eV) it is 10 per μm.", "The polarisations' onsets lie close together: their spread, from where one reaches 1 per μm to where all do, is 0.04 eV.", "Up to 8 eV, the mean ε₂ has peaks of 8.7 at 1.3 eV and 7.9 at 3.7 eV.", "With the ions held, the mean permittivity is 8.71 in the static limit, for a long-wave index of 2.95 and a birefringence of 0.647. At 589 nm the mean refractive index is 2.77 (2.15 at 46° from c, 2.67 at 50° from c and 3.36 at 41° from a), with a birefringence of 1.208. That photon's energy lies above the direct gap, so the index there is the real part of a complex one, and can change fast with the wavelength. The mean index rises by 0.1074 from 656 to 486 nm, for an Abbe number of 16.5, which doesn't count, since the crystal absorbs at or near those wavelengths.", "Sunlight (AM1.5G) offers 44.5 mA/cm² above the band gap of 1.08 eV, of which a film 500 nm thick on a mirror, with no reflection at its front, absorbs 43.2 by direct transitions. With only the radiative loss of a perfect absorber with that gap, the film's efficiency would be 31.4%.", "The shift exceeds the gap that it corrects, so the strength of the absorption near the edge is uncertain. In a magnet one shift for all transitions is crude, and those within an ion's own shell, which colour many such crystals, are missing.", "The remaining notes are on the crystal's structure and ground state.", "Without a U, the gap in r²SCAN of a compound with moments on an open d shell can be several times too narrow."], "on_the_method": {"known_error": "Our tests don't cover a spectrum that fails its checks."}}, "run_times": {"this_property": ["HSE06 single point with band energies (54 atoms, 12 k-points, bands at 8 k-points, spin-polarised): 3.7 min on 32 vCPUs (AMD EPYC).", "r²SCAN single point with independent-particle optics (54 atoms, 168 k-points, 179 empty bands, spin-polarised): 86 min on 32 vCPUs (AMD EPYC).", "r²SCAN single point with independent-particle optics (54 atoms, 168 k-points, 1 k-point for the optics, 100 empty bands, spin-polarised): 31 min on 16 vCPUs (AMD EPYC).", "Together these used 56 vCPU-hours."]}}